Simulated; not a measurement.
{"material": "amorphous SiO₂/largely crystalline HfO₂ with an oxide layer of 75% Li and 25% Mo", "family": "dipole layers between amorphous silica and largely crystalline hafnia", "design": {"dopant": "Mo", "codopant": "Li", "share": 75}, "added_cations_1e14_per_cm2": {"Li": 5.44, "Mo": 1.81}, "method": "Learned potentials made this structure. NEP89 quenched the two films, and PET-MAD relaxed them, and then, with every mass set to 25 u, melted the middle of the stack at 5000 K, held it at 3200 K for 4.5 ps, cooled it to 1400 K in 9 ps and then to 100 K, and relaxed it. r²SCAN at 500 eV (PAW, Γ point, dipole correction) then relaxed it for up to 12 steps, towards 0.12 eV/Å. Atoms tagged 0 stayed where the potentials put them, and those tagged 2 moved as one body. The undoped stacks' and crystalline oxides' values were calculated beforehand in the DFT code, with the same PAW files. A threshold shift is the vacuum step of a blank, which is the same stack with a layer of HfO₂, less this stack's.", "check_against_measurements": "This method missed its check: for six elements, differences between mean shifts were 0.32 V off, where 0.25 was allowed and predicting no change gives 0.44. That supports a large change's direction, and not its size. The other quantities are unchecked. No measured shift was compared for Li. No measured shift was compared for Mo.", "limits": "There is no silicon channel, gate metal or fixed charge, and the layer was put at the interface by hand. The potentials have no explicit long-range electrostatics. PET-MAD's energies favour large dipoles more than r²SCAN's do, so it probably exaggerates differences between layers. The slab's free faces can set its gap. The melt's height is fixed by an assumed volume for each oxide, which the added thickness mostly repeats.", "note": "This is one small glass. Its step scatters from glass to glass by 0.6 to 1.2 V, depending on the layer, so only the mean of many is a prediction. A state's shares are as the DFT code divides it among the atoms, and another division would give other shares.", "zero_of_the_shifts": "The blank only adds HfO₂ to HfO₂, which should shift nothing, yet its vacuum step lies 0.26 ± 0.05 V from that of the stack with no layer, for an unknown cause. So the zero of these shifts is unsure by about that much, and those from the blank were mostly more negative than the measured ones.", "threshold_shift_of_all_cells_V": {"mean": -0.818, "standard_error": 0.082, "cells": 128, "mean_from_the_stack_with_no_layer": -0.553}, "r2SCAN": {"vacuum_step_hafnia_less_silica_eV": -0.741, "slab_gap_eV": 1.294, "highest_filled_state_shares": {"O": 0.93, "Si": 0.04, "Hf": 0.0, "Li": 0.03, "Mo": 0.0}, "lowest_empty_state_shares": {"O": 0.38, "Si": 0.01, "Hf": 0.02, "Li": 0.01, "Mo": 0.58}, "threshold_shift_V": -0.548, "largest_force_left_eV_per_angstrom": 0.42, "dopants": {"Li": {"effective_coordination_number": 2.94, "oxygen_bond_angstrom": 1.915, "share_of_its_oxygens_on_Si": 0.7, "share_of_its_oxygens_on_Hf": 0.55}, "Mo": {"effective_coordination_number": 4.37, "oxygen_bond_angstrom": 1.823, "share_of_its_oxygens_on_Si": 0.4, "share_of_its_oxygens_on_Hf": 0.4}}, "Si_O_Si_bridges": 39, "oxygens_on_one_Si": 18, "O_O_bonds": 0}, "structure_from_the_learned_potentials": {"cell_angstrom": [10.5, 10.5, 28.0], "elements": "O O O Si O Si Si Si Si O O O Si O O Si O O Si O Si O O Si O Si O Si O Si O O O O O Si O O Si O Si O O O O O O Si O O O O O O O Si O Si Si Si Si O Si O O O O O Si O O O O Hf O Hf Hf O O O O O O O O O Hf Hf O O O Hf O Hf O O O O Hf O Hf O O O Hf O Hf Hf O O O O Hf Hf Hf O Hf Hf O Hf O O O Hf Hf Hf O O O Hf O Hf O O O O O O O O Hf O O O O O O O Li O Li O Li O Li Li O Mo Mo O Li", "tags": "10100111100101111100001100001000111111010101001000010001111010110101010022122122122221112121112222212211211121221221111211112212122111212111122211111111111111111", "positions_angstrom": [[2.453, 4.927, 10.282], [8.64, 5.703, 7.48], [2.202, 9.755, 9.09], [5.654, 4.928, 6.67], [6.681, 10.021, 8.78], [6.09, 1.058, 9.073], [1.747, 0.663, 11.244], [2.32, 6.095, 11.394], [1.328, 4.628, 9.134], [6.353, 4.644, 8.116], [8.553, 8.902, 7.362], [3.154, 10.49, 11.633], [1.719, 0.686, 8.461], [9.493, 9.428, 15.811], [6.663, 8.434, 12.652], [9.586, 10.368, 11.201], [4.658, 0.976, 9.795], [9.204, 1.261, 11.842], [2.967, 1.622, 5.892], [2.766, 3.223, 5.581], [8.082, 9.222, 8.859], [2.188, 3.916, 7.95], [7.682, 8.001, 9.994], [1.411, 2.123, 13.822], [8.873, 7.211, 5.333], [7.969, 4.474, 8.327], [9.904, 9.843, 5.321], [2.728, 4.519, 6.534], [1.368, 1.905, 12.215], [0.227, 0.651, 5.862], [0.451, 7.987, 6.702], [4.494, 1.259, 5.398], [5.796, 4.318, 11.391], [9.189, 10.113, 9.64], [8.018, 4.581, 9.923], [3.015, 8.321, 9.328], [1.478, 1.497, 9.839], [8.906, 9.201, 12.081], [8.563, 2.838, 5.939], [1.92, 3.521, 16.784], [8.208, 5.837, 5.909], [6.938, 2.184, 9.982], [2.876, 1.287, 7.486], [8.756, 6.658, 11.97], [8.455, 3.114, 7.553], [5.592, 3.574, 5.805], [0.783, 5.878, 12.1], [9.53, 8.482, 6.148], [0.432, 0.506, 7.477], [6.58, 5.996, 5.862], [1.726, 0.815, 5.2], [2.278, 7.519, 10.622], [4.114, 5.325, 6.796], [0.811, 6.047, 8.488], [7.326, 1.817, 5.524], [7.908, 8.01, 11.657], [5.864, 0.308, 11.926], [4.469, 0.907, 11.385], [6.296, 9.972, 13.235], [1.43, 6.865, 7.236], [8.598, 10.162, 16.964], [1.761, 5.754, 6.085], [7.129, 3.564, 10.906], [0.051, 3.962, 9.769], [8.563, 4.352, 5.253], [2.251, 0.819, 14.452], [5.712, 1.647, 7.637], [4.545, 8.347, 9.623], [5.797, 2.002, 6.066], [0.645, 10.016, 11.399], [2.737, 7.598, 7.867], [9.898, 2.016, 5.558], [8.194, 2.95, 20.987], [9.668, 9.949, 22.372], [6.87, 8.132, 19.145], [9.67, 2.949, 22.372], [1.83, 8.199, 21.268], [7.086, 1.088, 19.189], [0.464, 4.697, 22.739], [2.944, 6.449, 20.984], [2.21, 6.531, 16.762], [5.664, 6.451, 20.79], [8.522, 1.201, 22.8], [3.271, 4.699, 22.798], [8.192, 6.452, 20.988], [6.079, 3.106, 13.935], [2.976, 6.643, 18.558], [0.289, 8.4, 17.156], [0.463, 8.2, 22.742], [9.455, 9.428, 18.197], [5.663, 9.95, 20.791], [5.788, 9.85, 18.57], [2.36, 3.432, 14.021], [9.244, 5.126, 16.212], [0.417, 2.949, 20.784], [5.712, 1.199, 22.747], [2.946, 2.95, 20.983], [8.523, 8.202, 22.8], [4.417, 2.948, 22.374], [7.235, 5.596, 16.704], [7.081, 1.201, 21.276], [3.27, 1.2, 22.797], [4.39, 4.802, 15.034], [4.941, 9.98, 14.159], [7.082, 4.7, 21.274], [8.802, 1.267, 17.12], [6.48, 6.248, 18.521], [1.008, 3.178, 18.492], [0.414, 9.948, 20.785], [3.398, 5.721, 12.535], [0.415, 6.45, 20.785], [8.524, 4.702, 22.799], [6.192, 4.067, 15.685], [7.079, 8.201, 21.277], [1.833, 4.698, 21.268], [6.101, 2.885, 17.231], [4.485, 3.989, 12.9], [2.779, 10.087, 18.397], [1.957, 4.809, 19.153], [4.414, 9.949, 22.375], [4.332, 0.739, 18.847], [8.627, 6.155, 14.47], [7.236, 4.553, 19.182], [8.372, 2.202, 13.661], [1.832, 1.2, 21.268], [9.668, 6.45, 22.371], [9.886, 6.67, 17.182], [5.712, 4.699, 22.744], [0.437, 5.329, 14.826], [4.415, 6.448, 22.374], [5.667, 2.949, 20.79], [7.811, 2.655, 18.2], [9.663, 3.742, 17.838], [0.122, 7.989, 13.85], [3.27, 8.199, 22.796], [1.607, 8.301, 18.933], [0.463, 1.2, 22.739], [2.844, 8.39, 14.632], [4.13, 8.469, 18.69], [10.346, 2.206, 14.242], [2.407, 4.896, 15.512], [2.942, 9.95, 20.984], [8.192, 9.95, 20.987], [5.711, 8.199, 22.749], [7.538, 0.294, 13.915], [7.026, 9.819, 16.993], [4.674, 5.744, 18.074], [4.224, 10.051, 16.679], [5.796, 7.181, 9.625], [8.187, 3.508, 15.337], [9.182, 9.578, 14.04], [1.617, 1.284, 19.02], [10.389, 2.641, 10.981], [1.791, 9.754, 16.637], [9.531, 10.312, 19.658], [9.631, 5.33, 10.664], [4.079, 2.304, 12.048], [3.315, 9.923, 15.128], [10.091, 6.445, 13.46], [8.154, 3.477, 12.166], [4.875, 2.48, 19.09]]}, "structure_after_r2SCAN": {"cell_angstrom": [10.5, 10.5, 28.0], "elements": "O O O Si O Si Si Si Si O O O Si O O Si O O Si O Si O O Si O Si O Si O Si O O O O O Si O O Si O Si O O O O O O Si O O O O O O O Si O Si Si Si Si O Si O O O O O Si O O O O Hf O Hf Hf O O O O O O O O O Hf Hf O O O Hf O Hf O O O O Hf O Hf O O O Hf O Hf Hf O O O O Hf Hf Hf O Hf Hf O Hf O O O Hf Hf Hf O O O Hf O Hf O O O O O O O O Hf O O O O O O O Li O Li O Li O Li Li O Mo Mo O Li", "tags": "10100111100101111100001100001000111111010101001000010001111010110101010022122122122221112121112222212211211121221221111211112212122111212111122211111111111111111", "positions_angstrom": [[2.57, 4.952, 10.22], [8.64, 5.703, 7.48], [2.203, 9.748, 9.073], [5.654, 4.928, 6.67], [6.681, 10.021, 8.78], [6.105, 1.055, 9.064], [1.77, 0.632, 11.224], [2.471, 6.077, 11.372], [1.381, 4.637, 9.151], [6.353, 4.644, 8.116], [8.553, 8.902, 7.362], [3.184, 10.462, 11.591], [1.719, 0.686, 8.461], [9.915, 9.364, 15.839], [6.73, 8.284, 12.655], [9.627, 10.258, 11.237], [4.683, 1.036, 9.809], [9.243, 1.098, 11.98], [2.967, 1.622, 5.892], [2.766, 3.223, 5.581], [8.082, 9.222, 8.859], [2.188, 3.916, 7.95], [7.698, 7.961, 9.96], [1.476, 2.104, 13.82], [8.873, 7.211, 5.333], [7.969, 4.474, 8.327], [9.904, 9.843, 5.321], [2.728, 4.519, 6.534], [1.39, 1.846, 12.22], [0.227, 0.651, 5.862], [0.451, 7.987, 6.702], [4.494, 1.259, 5.398], [5.914, 4.231, 11.406], [9.185, 10.087, 9.674], [8.066, 4.553, 9.91], [3.048, 8.336, 9.308], [1.48, 1.485, 9.839], [8.988, 9.031, 12.056], [8.563, 2.838, 5.939], [2.062, 3.389, 16.615], [8.208, 5.837, 5.909], [7.019, 2.132, 9.952], [2.876, 1.287, 7.486], [8.73, 6.492, 11.897], [8.455, 3.114, 7.553], [5.592, 3.574, 5.805], [0.927, 5.847, 12.073], [9.53, 8.482, 6.148], [0.432, 0.506, 7.477], [6.58, 5.996, 5.862], [1.726, 0.815, 5.2], [2.382, 7.513, 10.628], [4.114, 5.325, 6.796], [0.811, 6.047, 8.488], [7.326, 1.817, 5.524], [7.951, 7.888, 11.624], [5.941, 0.1, 11.803], [4.546, 0.812, 11.39], [6.332, 9.839, 13.177], [1.43, 6.865, 7.236], [9.087, 9.964, 17.096], [1.761, 5.754, 6.085], [7.24, 3.485, 10.892], [0.132, 3.982, 9.849], [8.563, 4.352, 5.253], [2.286, 0.789, 14.466], [5.712, 1.647, 7.637], [4.584, 8.404, 9.563], [5.797, 2.002, 6.066], [0.697, 9.956, 11.372], [2.737, 7.598, 7.867], [9.898, 2.016, 5.558], [8.538, 2.769, 20.8], [10.012, 9.768, 22.184], [7.193, 7.975, 18.945], [10.013, 2.768, 22.185], [2.174, 8.018, 21.081], [7.266, 0.973, 19.018], [0.807, 4.516, 22.552], [3.287, 6.268, 20.797], [2.39, 6.428, 16.707], [6.008, 6.27, 20.603], [8.866, 1.02, 22.613], [3.615, 4.518, 22.611], [8.536, 6.272, 20.801], [6.39, 3.063, 13.956], [3.346, 6.448, 18.448], [0.615, 8.045, 17.097], [0.807, 8.019, 22.555], [9.79, 8.971, 18.238], [6.007, 9.769, 20.604], [6.144, 9.742, 18.432], [2.488, 3.382, 13.92], [9.524, 4.76, 16.099], [0.761, 2.768, 20.597], [6.056, 1.018, 22.56], [3.29, 2.769, 20.796], [8.867, 8.021, 22.613], [4.761, 2.767, 22.187], [7.52, 5.44, 16.514], [7.425, 1.02, 21.088], [3.614, 1.019, 22.61], [4.557, 4.66, 14.957], [4.939, 9.867, 14.014], [7.426, 4.52, 21.087], [9.505, 0.965, 17.658], [6.826, 6.091, 18.363], [1.27, 2.954, 18.381], [0.758, 9.767, 20.598], [3.543, 5.648, 12.499], [0.759, 6.269, 20.598], [8.868, 4.521, 22.612], [6.299, 3.951, 15.78], [7.423, 8.02, 21.09], [2.176, 4.517, 21.081], [6.146, 2.757, 17.277], [4.652, 3.917, 12.921], [3.108, 9.872, 18.268], [2.31, 4.581, 18.976], [4.758, 9.768, 22.188], [4.624, 0.532, 18.697], [8.759, 5.149, 14.159], [7.576, 4.378, 18.985], [8.386, 2.096, 13.67], [2.175, 1.019, 21.081], [10.012, 6.269, 22.184], [10.02, 6.424, 16.922], [6.056, 4.518, 22.557], [0.652, 5.231, 14.736], [4.759, 6.267, 22.187], [6.011, 2.768, 20.603], [8.079, 2.498, 17.948], [9.947, 3.599, 17.778], [-0.308, 7.649, 13.925], [3.614, 8.018, 22.609], [1.951, 8.059, 18.821], [0.807, 1.02, 22.552], [2.812, 8.32, 14.411], [4.46, 8.265, 18.536], [10.417, 2.323, 14.271], [2.57, 4.803, 15.424], [3.286, 9.769, 20.797], [8.535, 9.77, 20.8], [6.055, 8.018, 22.562], [7.551, 0.172, 13.883], [7.485, 9.855, 16.919], [5.03, 5.603, 17.782], [4.402, 9.888, 16.498], [5.816, 7.215, 9.552], [8.24, 2.97, 15.818], [9.167, 9.36, 14.147], [1.944, 1.077, 18.859], [10.312, 2.66, 11.082], [2.005, 9.538, 16.556], [10.033, 10.366, 19.351], [9.664, 5.485, 10.404], [4.297, 2.154, 12.217], [3.319, 9.808, 15.035], [10.08, 6.073, 13.333], [8.304, 3.317, 12.091], [5.238, 2.258, 18.92]]}, "run_times": ["melt and quench of 2 cells with the learned potential PET-MAD, 64 runs (161 atoms): 2,026 to 5,312 s each on 4 vCPUs (AMD EPYC, Intel Xeon).", "r²SCAN relaxation, 128 runs (161 atoms): 101 to 1,311 s each on 16 vCPUs (AMD EPYC, Intel Xeon).", "HSE06 single point, 4 runs (161 atoms): 416 to 1,036 s each on 16 vCPUs (AMD EPYC, Intel Xeon)."]}